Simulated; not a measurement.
{"material": "amorphous SiO₂/largely crystalline HfO₂ with an oxide layer of B, at 10.9×10¹⁴ cations/cm²", "family": "thinner and thicker dipole layers between amorphous silica and largely crystalline hafnia", "design": {"dopant": "B", "codopant": null, "share": 50, "cations": 12}, "added_cations_1e14_per_cm2": {"B": 10.88}, "method": "Learned potentials made this structure. NEP89 quenched the two films, and PET-MAD relaxed them, and then, with every mass set to 25 u, melted the middle of the stack at 5000 K, held it at 3200 K for 4.5 ps, cooled it to 1400 K in 9 ps and then to 100 K, and relaxed it. r²SCAN at 500 eV (PAW, Γ point, dipole correction) then relaxed it for up to 12 steps, towards 0.12 eV/Å. Atoms tagged 0 stayed where the potentials put them, and those tagged 2 moved as one body. The undoped stacks' and crystalline oxides' values were calculated beforehand in the DFT code, with the same PAW files. A threshold shift is the vacuum step of a blank, which is the same stack with a layer of HfO₂, less this stack's. The blank's layer has as many cations as this one. What HSE06 adds to the blank is taken from a blank with eight. No cell was tested for whether bonds still join the silica to the hafnia.", "check_against_measurements": "At this dose the method failed its check. With La, Al and Y, mean shifts from the blank were 0.37 V off, where predicting no shift gives 0.29, though the three came out in the measured order. From the stack with no layer, which wasn't the check's zero, they were 0.20 V off. The measured values were interpolated or scaled from other doses, and the other elements and quantities are unchecked at this one. No measured shift was compared for B.", "limits": "There is no silicon channel, gate metal or fixed charge, and the layer was put at the interface by hand. The potentials have no explicit long-range electrostatics. PET-MAD's energies favour large dipoles more than r²SCAN's do, so it probably exaggerates differences between layers. The slab's free faces can set its gap. The melt's height is fixed by an assumed volume for each oxide, which the added thickness mostly repeats.", "note": "This is one small glass. Its step scatters from glass to glass by 0.6 to 1.2 V, depending on the layer, so only the mean of many is a prediction. A state's shares are as the DFT code divides it among the atoms, and another division would give other shares.", "zero_of_the_shifts": "The blank only adds HfO₂ to HfO₂, which should shift nothing, yet its vacuum step lies 0.41 ± 0.05 V from that of the stack with no layer, for an unknown cause. So the zero of these shifts is unsure by about that much, and those from the blank were mostly more negative than the measured ones. This layer's mean shift is negative from the blank and positive from the stack with no layer, so the calculation doesn't show which way it moves a threshold.", "threshold_shift_of_all_cells_V": {"mean": -0.184, "standard_error": 0.105, "cells": 127, "mean_from_the_stack_with_no_layer": 0.22}, "r2SCAN": {"vacuum_step_hafnia_less_silica_eV": -2.454, "slab_gap_eV": 3.251, "highest_filled_state_shares": {"O": 0.94, "Si": 0.02, "Hf": 0.0, "B": 0.03}, "lowest_empty_state_shares": {"O": 0.39, "Si": 0.0, "Hf": 0.61, "B": 0.0}, "threshold_shift_V": 1.754, "largest_force_left_eV_per_angstrom": 0.264, "dopants": {"B": {"effective_coordination_number": 3.01, "oxygen_bond_angstrom": 1.372, "share_of_its_oxygens_on_Si": 0.29, "share_of_its_oxygens_on_Hf": 0.43}}, "Si_O_Si_bridges": 45, "oxygens_on_one_Si": 7, "O_O_bonds": 0}, "structure_from_the_learned_potentials": {"cell_angstrom": [10.5, 10.5, 30.0], "elements": "O O O O O O Si Si O Si Si O Si Si O O O Si O O O O O Si O Si O O O O O O Si O O Si Si Si O Si O O O O Si O O O Si O O Si Si Si O Si O O O Si O Si O O O Si O O O Si O O O Hf O Hf O O Hf O O O O O Hf Hf O O O O O O Hf O Hf O O O O Hf O O O O O O Hf Hf Hf Hf O O Hf O O O Hf Hf O O O Hf O O O Hf Hf Hf O Hf O O O Hf Hf O O Hf O O O O O Hf B O O O O O O B O O O B O B O B O B O O B B B O B O B B O O", "tags": "010010110101110000001111100001100101110110010101000011100010001111111111211221122212122212112112111122211112121122222122212122222121121112112111111111111111111111111111111111", "positions_angstrom": [[6.141, 8.973, 7.521], [10.236, 3.201, 11.792], [9.391, 1.949, 9.281], [10.166, 5.298, 6.475], [0.846, 7.733, 10.119], [6.963, 2.756, 8.634], [8.331, 3.222, 9.429], [2.622, 9.922, 13.095], [1.742, 6.793, 5.703], [4.191, 8.766, 10.748], [8.683, 5.002, 7.081], [8.924, 0.257, 11.356], [8.748, 3.474, 12.462], [10.462, 9.824, 14.685], [5.403, 3.307, 6.676], [3.148, 7.397, 7.88], [1.824, 9.548, 8.204], [3.17, 6.574, 6.475], [3.683, 3.306, 8.654], [4.172, 9.455, 9.271], [5.523, 9.141, 11.584], [7.929, 2.13, 12.896], [9.112, 6.448, 10.748], [3.386, 3.406, 10.211], [4.221, 7.18, 10.428], [0.199, 6.823, 6.226], [8.494, 9.266, 6.797], [4.538, 7.1, 5.747], [6.724, 8.22, 5.226], [3.821, 2.188, 11.184], [2.219, 3.57, 12.835], [7.877, 6.436, 6.86], [0.592, 8.653, 8.791], [1.787, 3.576, 10.281], [10.077, 9.801, 9.275], [9.04, 0.417, 9.761], [0.104, 6.855, 11.254], [6.487, 8.818, 12.85], [7.638, 0.006, 9.036], [7.777, 6.307, 11.647], [3.812, 7.99, 15.574], [3.407, 5.007, 6.727], [8.854, 4.558, 8.655], [0.971, 5.582, 11.679], [5.357, 8.448, 6.164], [9.551, 6.266, 14.551], [4.016, 9.436, 6.506], [4.545, 2.539, 13.705], [8.147, 7.855, 6.015], [7.968, 3.675, 6.396], [6.979, 1.038, 6.688], [7.304, 10.127, 7.509], [3.282, 2.349, 12.725], [5.06, 5.837, 10.105], [7.259, 10.142, 13.3], [4.506, 4.257, 7.643], [0.11, 7.644, 7.627], [5.345, 5.358, 8.556], [7.568, 7.691, 12.443], [3.329, 9.028, 7.955], [9.567, 7.525, 5.247], [6.842, 2.643, 7.024], [7.987, 3.628, 10.935], [9.714, 0.511, 13.901], [2.885, 9.199, 11.649], [8.459, 0.634, 12.868], [4.205, 4.676, 10.809], [1.35, 9.427, 13.945], [6.515, 6.022, 10.736], [1.121, 3.979, 11.703], [10.348, 7.63, 12.657], [2.45, 1.008, 13.012], [10.354, 3.609, 24.772], [3.075, 9.392, 19.432], [9.227, 8.498, 20.133], [10.352, 10.3, 23.247], [5.103, 9.181, 22.959], [6.927, 5.282, 21.093], [5.186, 6.524, 20.711], [5.102, 6.459, 22.76], [5.103, 3.93, 22.95], [6.851, 3.61, 24.77], [3.511, 4.85, 17.308], [8.602, 9.185, 22.954], [5.007, 1.451, 20.602], [6.852, 5.048, 23.24], [10.355, 6.416, 24.712], [10.35, 1.166, 24.724], [6.782, 2.494, 20.773], [1.602, 9.18, 22.955], [10.337, 5.664, 21.008], [3.268, 2.656, 20.762], [1.602, 7.707, 24.344], [3.247, 0.083, 21.16], [3.424, 4.201, 19.167], [8.603, 3.934, 22.958], [6.834, 10.464, 21.118], [10.212, 4.786, 17.216], [8.658, 5.701, 18.961], [6.865, 9.552, 19.341], [5.11, 1.208, 22.763], [8.602, 6.462, 22.757], [3.35, 8.856, 24.774], [2.851, 1.659, 16.799], [3.392, 5.32, 21.105], [9.478, 8.535, 14.625], [6.756, 3.906, 19.198], [1.602, 2.46, 24.349], [8.517, 6.729, 20.65], [5.102, 7.709, 24.347], [10.484, 2.696, 20.704], [0.172, 10.072, 16.274], [10.355, 5.046, 23.241], [3.353, 6.413, 24.716], [1.607, 6.457, 22.758], [10.351, 8.857, 24.771], [3.352, 10.294, 23.246], [9.034, 6.307, 16.823], [6.852, 6.416, 24.715], [6.853, 8.858, 24.773], [8.604, 1.214, 22.763], [1.588, 1.574, 20.717], [1.604, 3.927, 22.954], [5.028, 7.921, 17.633], [3.354, 3.607, 24.771], [3.354, 5.046, 23.241], [8.602, 7.712, 24.342], [5.104, 2.462, 24.345], [3.355, 1.165, 24.715], [8.623, 1.544, 20.521], [1.599, 1.207, 22.766], [2.839, 8.776, 17.58], [6.704, 7.776, 20.332], [6.853, 10.3, 23.248], [10.304, 4.309, 19.085], [10.403, 0.02, 20.907], [5.203, 5.327, 19.176], [8.603, 2.462, 24.349], [2.171, 0.699, 18.88], [10.098, 7.908, 17.223], [6.857, 1.167, 24.723], [10.476, 9.838, 18.572], [4.991, 10.315, 19.273], [1.739, 6.651, 20.695], [9.782, 7.455, 13.873], [4.905, 0.227, 16.396], [6.304, 3.376, 15.006], [8.646, 3.106, 19.195], [3.594, 7.733, 20.4], [7.999, 5.168, 12.837], [5.01, 2.77, 18.994], [5.007, 3.456, 14.603], [4.156, 4.387, 15.117], [5.709, 8.149, 14.129], [9.376, 3.875, 13.99], [10.397, 9.319, 19.895], [7.875, 5.099, 15.421], [7.008, 4.116, 15.909], [5.428, 5.953, 16.332], [10.414, 9.236, 17.354], [3.966, 9.669, 13.938], [4.509, 8.605, 14.574], [1.195, 8.54, 20.128], [8.104, 0.46, 18.949], [5.924, 6.987, 17.072], [3.868, 8.244, 16.904], [8.747, 5.066, 14.227], [7.226, 7.231, 17.298], [3.911, 0.912, 16.572], [6.971, 3.929, 17.238], [2.173, 1.751, 18.009], [4.338, 5.094, 16.284], [1.689, 2.906, 18.534], [1.656, 5.368, 19.23]]}, "structure_after_r2SCAN": {"cell_angstrom": [10.5, 10.5, 30.0], "elements": "O O O O O O Si Si O Si Si O Si Si O O O Si O O O O O Si O Si O O O O O O Si O O Si Si Si O Si O O O O Si O O O Si O O Si Si Si O Si O O O Si O Si O O O Si O O O Si O O O Hf O Hf O O Hf O O O O O Hf Hf O O O O O O Hf O Hf O O O O Hf O O O O O O Hf Hf Hf Hf O O Hf O O O Hf Hf O O O Hf O O O Hf Hf Hf O Hf O O O Hf Hf O O Hf O O O O O Hf B O O O O O O B O O O B O B O B O B O O B B B O B O B B O O", "tags": "010010110101110000001111100001100101110110010101000011100010001111111111211221122212122212112112111122211112121122222122212122222121121112112111111111111111111111111111111111", "positions_angstrom": [[6.141, 8.973, 7.521], [10.26, 3.246, 11.79], [9.391, 1.949, 9.281], [10.166, 5.298, 6.475], [0.902, 7.74, 10.106], [6.963, 2.756, 8.634], [8.33, 3.216, 9.425], [2.744, 10.037, 13.105], [1.742, 6.793, 5.703], [4.245, 8.785, 10.748], [8.683, 5.002, 7.081], [8.956, 0.229, 11.343], [8.765, 3.441, 12.462], [10.642, 9.836, 14.746], [5.403, 3.307, 6.676], [3.148, 7.397, 7.88], [1.824, 9.548, 8.204], [3.17, 6.574, 6.475], [3.683, 3.306, 8.654], [4.172, 9.455, 9.271], [5.614, 9.12, 11.554], [7.999, 2.07, 12.917], [9.142, 6.491, 10.755], [3.398, 3.451, 10.213], [4.256, 7.198, 10.44], [0.199, 6.823, 6.226], [8.494, 9.266, 6.797], [4.538, 7.1, 5.747], [6.724, 8.22, 5.226], [3.815, 2.258, 11.227], [2.213, 3.66, 12.858], [7.877, 6.436, 6.86], [0.592, 8.653, 8.791], [1.807, 3.69, 10.293], [10.077, 9.801, 9.275], [9.042, 0.417, 9.748], [0.129, 6.913, 11.242], [6.537, 8.8, 12.845], [7.638, 0.006, 9.036], [7.809, 6.293, 11.643], [3.888, 8.451, 15.668], [3.407, 5.007, 6.727], [8.854, 4.558, 8.655], [0.949, 5.651, 11.766], [5.357, 8.448, 6.164], [9.734, 6.218, 14.377], [4.016, 9.436, 6.506], [4.526, 2.749, 13.769], [8.147, 7.855, 6.015], [7.968, 3.675, 6.396], [6.979, 1.038, 6.688], [7.304, 10.127, 7.509], [3.302, 2.465, 12.768], [5.088, 5.855, 10.099], [7.348, 10.087, 13.329], [4.506, 4.257, 7.643], [0.11, 7.644, 7.627], [5.345, 5.358, 8.556], [7.596, 7.632, 12.51], [3.329, 9.028, 7.955], [9.567, 7.525, 5.247], [6.842, 2.643, 7.024], [7.988, 3.576, 10.943], [9.798, 0.37, 13.867], [2.973, 9.267, 11.679], [8.532, 0.58, 12.861], [4.232, 4.706, 10.814], [1.54, 9.463, 14.023], [6.55, 6.02, 10.731], [1.128, 4.051, 11.715], [10.399, 7.802, 12.602], [2.478, 1.112, 13.065], [10.319, 4.116, 24.836], [3.009, 9.883, 19.54], [9.31, 8.861, 20.263], [10.317, 10.806, 23.311], [5.068, 9.688, 23.023], [6.852, 5.777, 21.217], [5.163, 6.979, 20.762], [5.067, 6.966, 22.824], [5.068, 4.437, 23.014], [6.815, 4.117, 24.834], [3.531, 5.174, 17.31], [8.567, 9.692, 23.018], [4.981, 1.964, 20.651], [6.817, 5.555, 23.304], [10.32, 6.922, 24.776], [10.315, 1.673, 24.788], [6.799, 2.981, 20.776], [1.566, 9.687, 23.019], [10.321, 6.109, 21.072], [3.218, 3.154, 20.812], [1.566, 8.214, 24.408], [3.228, 0.596, 21.234], [3.436, 4.67, 19.2], [8.568, 4.442, 23.022], [6.771, 10.948, 21.166], [10.198, 5.248, 17.289], [8.482, 5.948, 19.146], [6.72, 10.016, 19.369], [5.075, 1.716, 22.827], [8.567, 6.969, 22.821], [3.314, 9.362, 24.838], [2.577, 2.169, 16.818], [3.371, 5.803, 21.164], [9.799, 8.399, 14.803], [6.835, 4.382, 19.18], [1.567, 2.968, 24.412], [8.478, 7.161, 20.71], [5.067, 8.216, 24.411], [10.404, 3.171, 20.836], [0.277, 10.238, 16.302], [10.32, 5.553, 23.305], [3.318, 6.92, 24.78], [1.572, 6.964, 22.822], [10.316, 9.364, 24.835], [3.317, 10.801, 23.31], [9.247, 6.733, 16.507], [6.817, 6.923, 24.779], [6.818, 9.365, 24.836], [8.568, 1.721, 22.827], [1.535, 2.084, 20.778], [1.569, 4.434, 23.018], [5.434, 8.492, 17.503], [3.319, 4.114, 24.835], [3.318, 5.552, 23.305], [8.566, 8.219, 24.406], [5.069, 2.969, 24.409], [3.32, 1.672, 24.779], [8.587, 1.944, 20.533], [1.563, 1.714, 22.83], [3.134, 9.039, 17.798], [6.685, 8.225, 20.304], [6.818, 10.807, 23.312], [10.24, 4.757, 19.169], [10.367, 0.481, 20.943], [5.195, 5.799, 19.212], [8.568, 2.968, 24.413], [2.1, 1.158, 18.931], [10.237, 8.181, 17.432], [6.822, 1.674, 24.787], [10.481, 10.221, 18.624], [4.917, 10.854, 19.312], [1.719, 7.101, 20.742], [9.976, 7.449, 13.82], [4.623, 0.765, 16.332], [6.349, 3.567, 15.005], [8.674, 3.412, 19.13], [3.588, 8.223, 20.496], [8.07, 5.132, 12.803], [4.984, 3.252, 19.063], [5.043, 3.674, 14.638], [4.254, 4.662, 15.154], [5.73, 8.21, 14.148], [9.364, 3.818, 14.018], [10.399, 9.746, 19.976], [7.975, 5.242, 15.377], [7.058, 4.326, 15.897], [5.413, 6.345, 16.374], [10.489, 9.513, 17.467], [4.155, 9.886, 13.86], [4.61, 8.84, 14.582], [1.208, 9.021, 20.238], [8.061, 0.804, 18.983], [6.115, 7.36, 16.952], [4.131, 8.696, 16.972], [8.807, 5.044, 14.19], [7.451, 7.42, 17.042], [3.63, 1.436, 16.534], [6.907, 4.242, 17.228], [2.009, 2.216, 18.076], [4.391, 5.417, 16.303], [1.543, 3.346, 18.662], [1.64, 5.82, 19.282]]}, "run_times": ["melt and quench of 2 cells with the learned potential PET-MAD, 64 runs (174 atoms): 2,327 to 4,877 s each on 4 vCPUs (AMD EPYC, Intel Xeon).", "r²SCAN relaxation, 128 runs (174 atoms): 106 to 581 s each on 16 vCPUs (AMD EPYC, Intel Xeon).", "HSE06 single point, 4 runs (174 atoms): 406 to 969 s each on 16 vCPUs (AMD EPYC, Intel Xeon)."]}